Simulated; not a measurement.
{"fragment": "SiH2Cl2", "formula": "SiH2Cl2", "covered_by": "CO*, 6 in the cell, or 6.2 a nm²", "face": "CsCl-type RuSi(110)", "about": "Part of a network of reactions for the thermal atomic layer deposition of RuSi on itself. The slab was cut from the crystal at rev-vdW-DF2's lattice (a = 2.931 Å), and is 6.3 Å thick, with its lowest 50% of atoms held and Ru and Si outermost. In rev-vdW-DF2 it had the lowest surface energy of 8 endings of 5 low-index faces that aren't polar, each in its smallest cell, at chemical potentials midway between those of the film's equilibria with its two neighbouring solids. In rev-vdW-DF2's tests of this slab with Cl, CO and an adatom, a finer k-mesh than the energies' moved an energy of adsorption by up to 0.03 eV (1.5%), a wider cell (where the site was the same) by 0.02 eV (1.1%), and more held layers by 0.04 eV (2.2%), where the percentages are of those energies' mean size. The film is taken to be this form of the crystal, though it may grow in another, or be amorphous.", "method": "Plane-wave PAW DFT in our DFT code. rev-vdW-DF2 made the structures and vibrations, from starts that learned potentials proposed, and r²SCAN+rVV10, optB88-vdW and RPBE are single points on those structures. optB88-vdW is close kin to rev-vdW-DF2, so their agreement shows little. RPBE has no dispersion, so it binds large fragments too weakly, to the slab and to each other. A star marks what is adsorbed. Energies are electronic, with no zero-point energy unless they say so. PET-MAD ran with D3 dispersion. The slab is Ru32Si32, with its lowest 32 atoms held, in a cell of 0.97 nm² by 25 Å, with a dipole correction. Its k-mesh is 2×2 shifted for structures and 3×3 for energies, which are extrapolated from a Gaussian smearing of 0.2 eV. Each energy had a search for lower electronic states. rev-vdW-DF2's also tested for a magnet, and the other methods have spin only where it found one. In a bond or a structure the slab's atoms are marked (s) and the layer's (l), and z is from the slab's highest atom under the layer alone. Atoms count as bonded within 1.22 times the sum of their covalent radii plus 0.1 Å, and hollows of different stacking aren't told apart. Wavenumbers are with the slab held still, so by the reduced mass the stretch of a bond to one of its atoms is too low, by up to about half where that atom is much the lighter. The layer is held still too, so the stretch of a heavy atom's bond to one of its light atoms can be several times too low. The layer's copies are spectators, and whatever the equation names is added to them. Every structure has that same count, which stay whole on the slab but are arranged anew, and its energy is taken against the layer alone, as its own search arranged it, which needn't be the lowest way. What is added can squeeze the spectators into the rest of a small cell, which can cost more than on a wide face at this coverage. Only a metal atom that is added, bare or in a complex, may bond to spectators, and not if one of its ligands is their like. Any other bond to one counts as another species, and so as another step. Whether such a layer would form, or last at a process's temperature, isn't tested here.", "the_layer_alone_in_rev-vdW-DF2": {"copies_by_their_bonds": {"C to 1 Ru": 6}}, "known_errors": ["Against 9 binding energies of H, O and small molecules on Ru, Rh and Ir, derived from measurements, the mean absolute error was 0.33 eV (29% of the mean size) in rev-vdW-DF2, 0.49 (43%) in r²SCAN+rVV10, 0.33 (29%) in optB88-vdW and 0.29 (25%) in RPBE. In rev-vdW-DF2, all of them were too strong. RPBE's error is mostly that of NH₃ and two alkanes, which it binds too weakly or not at all. In rev-vdW-DF2, 7 differences between them of over 0.2 eV (0.61 on average) were 25% off, and 100% had the right sign. So rev-vdW-DF2 missed our pass mark (0.2 eV and 25%, with differences under 50% off and 85% right in sign). Trends between faces are barely tested. No measured case had a halogen, a precursor or a large ligand, or was on Mo or a compound.", "That check is of clean faces. Among spectators only two values were checked, water's binding among O on Ru and CO's barrier to burning among O on Rh (with 0.44 of a layer, against the measured 0.5), and the mean absolute error was 0.18 eV (20% of the mean size) in rev-vdW-DF2, 0.33 (37%) in r²SCAN+rVV10, 0.18 (21%) in optB88-vdW and 0.27 (30%) in RPBE. These are too few for a pass.", "A lower arrangement may exist. A fragment that is no step's reactant has seldom had such a start.", "Of 161 random states and tops on covered faces, a search twice as long from another seed found one lower by over 0.1 eV for 29 (18%), by 1.12 eV at most, and only a higher one for 25. It found one for 1 of the 2 that had none.", "In 14 random cases with no spin in the narrower cells, VASP's r²SCAN+rVV10 gave the saddles' heights over their two ends within 0.008 eV of this program's on average (1.0% of their mean size), and 0.04 eV at worst."], "search": "The learned potential PET-MAD relaxed 56 starts, and then 32 changes to the lowest. The starts brought the free molecule down onto the layer or into a hole in it, or took its poses from the clean face, so a lower form may lie behind a barrier. Some were set aside, as it broke up (1 start). Another learned potential relaxed the lowest again. DFT relaxed 2 of the proposed structures.", "reaction": "SiH2Cl2(g) → SiH2Cl2*", "its_energy_eV": {"covered": {"rev-vdW-DF2": -1.13, "r²SCAN+rVV10": -1.29, "optB88-vdW": -0.99, "RPBE": 0.3, "range": "1.59 eV, 171% of their mean size (0.30 eV without RPBE)", "signs": "differ, but only by RPBE's"}, "clean": {"rev-vdW-DF2": -1.69, "r²SCAN+rVV10": -1.89, "optB88-vdW": -1.51, "RPBE": -0.79}}, "rise_from_the_clean_face_eV": {"rev-vdW-DF2": 0.56, "r²SCAN+rVV10": 0.6, "optB88-vdW": 0.52, "RPBE": 1.09, "range": "0.57 eV, 82% of their mean size (0.08 eV without RPBE)", "signs": "agree"}, "entrance": "PET-MAD pressed the molecule through the layer onto the slab and lifted it off in several ways, and DFT relaxed only the highest point of the lowest one or two, with the height of its centre held and springs that keep its bonds from stretching far, which can raise it. A point whose layer then moved by over 0.8 Å is passed over, so the easiest way in may be lower. It lay 4.0 Å from the slab, and at -0.29 eV against the free molecule in rev-vdW-DF2. So no clear barrier over the gas was seen, but the potential may hide one further in.", "in_rev-vdW-DF2": {"bonded": "Si to 2 Ru; H to 1 Ru (×2)", "bonded_on_the_clean_face": "Si to 2 Ru; H to 1 Ru (×2)", "bonds_to_the_slab_Å": {"Si2–Ru(s)": [2.44, 2.44], "H3–Ru(s)": [1.7], "H4–Ru(s)": [1.7]}, "own_bonds_Å": {"Cl1–Si2": 2.08, "Si2–H3": 1.73, "Si2–H4": 1.73, "Si2–Cl5": 2.08}, "bader_charge_e": -0.03, "bader_charges_e": {"Cl1": -0.72, "Si2": 2.15, "H3": -0.37, "H4": -0.37, "Cl5": -0.72}, "work_function_eV": {"the_layer_alone": 5.67, "with_it": 5.62}, "wavenumbers_cm-1": "63 75 78 140 149 238 266 370 378 503 522 1030 1074 1691 1705", "to_the_nearest_spectators_Å": ["H3–C(l) 2.61", "H4–C(l) 2.61", "Cl5–C(l) 3.45"], "structure_Å": "Cl1 0.00 0.00 3.20; Si2 -1.33 0.94 1.92; H3 -2.31 -0.46 1.63; H4 -0.35 2.34 1.63; Cl5 -2.66 1.88 3.20; Ru(s) -2.17 -0.24 -0.05; Ru(s) -0.50 2.11 -0.05; C(l) -3.82 -2.57 1.88; C(l) 1.16 4.45 1.88; C(l) -5.81 2.29 1.85"}, "doubts": ["Some of these results are doubtful; see the notes after them."], "notes_on_the_results": {"doubts": ["In rev-vdW-DF2 1 of 2 starts of SiH2Cl2* on the clean face didn't stay as they were. The lowest of those became SiHCl2* + H*, 0.47 eV above the given state, which may be short-lived.", "On PET-MAD 55 of 112 starts of SiH2Cl2* on the clean face broke up, so it may split as it lands. Its state is only the lowest that stayed whole."]}, "run_times": ["a search for a fragment's layers with the learned potential PET-MAD (92 atoms): 1,372 s on 16 vCPUs (AMD EPYC).", "anneals by molecular dynamics, and relaxations with a learned potential, and not DFT (76 atoms): 104 s on one shared H100.", "relaxations with a learned potential, and not DFT, 2 runs (76 to 81 atoms): 1 s each on one shared H100.", "rev-vdW-DF2 relaxation of a slab in our DFT code, 7 runs (76 to 81 atoms): 76 to 281 s each on 16 vCPUs (AMD EPYC, Intel Xeon).", "rev-vdW-DF2 single point on a slab in our DFT code, with a search for lower electronic states, 7 runs (76 to 81 atoms): 21 to 607 s each on 16 vCPUs (AMD EPYC, Intel Xeon).", "a search for a fragment's poses with the learned potential PET-MAD (69 atoms): 627 s on 16 vCPUs (AMD EPYC).", "a search for a fragment's poses among spectators with the learned potential PET-MAD (81 atoms): 373 s on 16 vCPUs (Intel Xeon).", "r²SCAN+rVV10 single point on a slab in our DFT code, with a search for lower electronic states, 4 runs (76 to 81 atoms): 108 to 271 s each on 16 vCPUs (AMD EPYC, Intel Xeon).", "optB88-vdW single point on a slab in our DFT code, with a search for lower electronic states, 4 runs (76 to 81 atoms): 31 to 61 s each on 16 vCPUs (AMD EPYC).", "RPBE single point on a slab in our DFT code, with a search for lower electronic states, 4 runs (76 to 81 atoms): 27 to 74 s each on 16 vCPUs (AMD EPYC, Intel Xeon).", "rev-vdW-DF2 force constants of an adsorbate by finite differences in our DFT code (81 atoms): 466 s on 16 vCPUs (Intel Xeon).", "rev-vdW-DF2 relaxation with a molecule's height held in our DFT code, with the learned potential PET-MAD choosing the steps, 2 runs (81 atoms): 49 to 109 s each on 16 vCPUs (AMD EPYC, Intel Xeon)."]}